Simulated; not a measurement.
{"formula": "C12H10CuN6S2", "space_group": "C2/c", "property": "band gap", "method": {"name": "HSE06, without phonons or spin–orbit coupling", "program": "dft", "known_error": "In our tests on 44 magnetic insulators of 3d metals, HSE06 missed the measured gap, mostly an edge of absorption, by 0.7 eV on average, and was usually too wide."}, "notes": ["HSE06's band edges were sought on its k-mesh, at points where the ground state's bands lie at or near their edges, and where its own levels pointed to a narrower gap. So a place that symmetry doesn't fix is usually taken from those bands, and is only rough.", "Coordinates of k are in the reciprocal axes of the conventional cell.", "The remaining notes are on the crystal's structure and ground state.", "r²SCAN+rVV10 can choose the wrong magnetic order, or give one to a crystal that really has none."], "caution": "The crystal's structure or ground state is in some doubt; see the notes after the results.", "values": {"band_gap_eV": 2.3, "gap_type": "direct", "valence_top_at": "near k = (0.61, 0, 0.35)", "conduction_bottom_at": "near k = (0.61, 0, 0.35)", "least_direct_gap_eV": 2.3, "sizes_of_the_largest_moments_within_atomic_spheres_μB": {"Cu": 0.72}}, "structure": {"cell": {"a": 8.641, "b": 14.848, "c": 10.34, "beta": 89.66}, "sites": [["Cu", "4e", 0, 0.1042, 0.25], ["C", "8f", 0.0755, 0.2876, 0.2815], ["C", "8f", 0.1247, 0.2346, 0.6312], ["C", "8f", 0.152, 0.3614, 0.3407], ["C", "8f", 0.1609, 0.0434, 0.9077], ["C", "8f", 0.1928, 0.1512, 0.6228], ["C", "8f", 0.2143, 0.3071, 0.6713], ["N", "8f", 0.083, 0.4416, 0.3647], ["N", "8f", 0.1225, 0.015, 0.3381], ["N", "8f", 0.1419, 0.2048, 0.2877], ["H", "8f", 0.0327, 0.4478, 0.1391], ["H", "8f", 0.0062, 0.2447, 0.6012], ["H", "8f", 0.145, 0.4932, 0.402], ["H", "8f", 0.1298, 0.0943, 0.584], ["H", "8f", 0.1722, 0.3757, 0.67], ["S", "8f", 0.2176, 0.1223, 0.0046]], "relaxed_in": "r²SCAN+rVV10", "starting_structure": "a measured one from the Crystallography Open Database"}, "ground_state": {"method": "r²SCAN+rVV10", "program": "dft", "energy_above_hull_meV_per_atom": 204, "band_gap_eV": 0.99, "magnetic_order": "antiferromagnetic", "kind_of_order_is_decided_in_this_method": false}, "notes_on_the_results": {"notes": ["The conduction bands are as low at the zone-boundary point k = (0.5, 0.5, 0), to within 0.01 eV.", "The remaining notes are on the crystal's structure and ground state.", "Its volume ends 6% smaller than in the measured structure from which it began. The calculation leaves out thermal and zero-point expansion.", "The magnetic order is undecided, since the lowest states are too close to rank with confidence."]}, "run_times": {"this_property": ["HSE06 single point with band energies (62 atoms, 12 k-points, bands at 5 k-points, spin-polarised): 2.5 min on 32 vCPUs (Intel Xeon)."]}}